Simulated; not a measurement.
{"formula": "Ba2AlSn2", "space_group": "C2/m", "property": "vacancy", "of": {"defect": "Sn vacancy", "site": ["Sn", "4i", 0.3502, 0, 0.3571], "charge": 0}, "method": {"name": "r²SCAN supercell, relaxed in a fixed cell", "program": "dft", "known_error": "In 25 pure metals the vacancy's energy was 0.3 eV from the measured one on average and up to 1.1 eV off; no alloy or metallic compound was checked, and of magnetic compounds only two oxides, whose O vacancies were 0.3 and 0.9 eV too high."}, "notes": ["It is in a supercell of 50 atoms that repeats every 12.6 Å.", "Its cell was run without spin, so no moment was looked for.", "In the compound the chemical potential of Sn is at most its element's, and wherever it is lower, the vacancy costs less by as much.", "An element's sites are numbered in the order in which the structure lists them.", "The values leave out spin–orbit coupling."], "structure": {"cell": {"a": 13.147, "b": 4.63, "c": 12.56, "beta": 108.87}, "sites": [["Ba", "4i", 0.0888, 0, 0.4065], ["Ba", "4i", 0.3058, 0, 0.8609], ["Al", "4i", 0.4193, 0, 0.1827], ["Sn", "4i", 0.0385, 0, 0.9045], ["Sn", "4i", 0.3502, 0, 0.3571]], "relaxed_in": "r²SCAN", "starting_structure": "a calculated one from the Alexandria database"}, "values": {"formation_energy_with_its_atom_put_in_its_element_eV": 1.41, "the_same_with_no_atom_moved_eV": 1.65, "element_as": "grey Sn (space group Fd-3m)", "change_of_net_moment_muB": null}, "ground_state": {"method": "r²SCAN", "program": "dft", "energy_above_hull_meV_per_atom": 64, "magnetic_order": "none"}, "notes_on_the_results": {"notes": ["Of the sites that DFT relaxed, the cheapest is Sn2.", "Relaxing moves the nearest atom, Al, by 0.17 Å inwards.", "A learned potential (PET-OMat) gave DFT its first guesses, and found no other low minimum by pushing the atoms around this vacancy. Also relaxed: Sn1, 0.52 eV higher (its largest move is Ba's 0.17 Å). That comparison is only on the relaxation's coarser k-points."]}, "run_times": {"this_property": ["The learned potential PET-OMat, relaxations of a supercell with a vacancy (49 atoms, 2 defect positions): 23 s on 16 vCPUs (Intel Xeon).", "r²SCAN relaxation in a fixed cell, 3 runs (12 k-points): from 74 s (49 atoms, 5 steps) to 78 s (50 atoms, 5 steps) on 16 vCPUs (Intel Xeon), summing to 3.8 min.", "r²SCAN single point, 4 runs: from 19 s (49 atoms, 12 k-points) to 2.0 min (49 atoms, 96 k-points) on 16 vCPUs, summing to 3.9 min.", "r²SCAN single point (10 atoms, 60 k-points): 18 s on 4 vCPUs (Intel Xeon).", "Together these used 2.2 vCPU-hours.", "Its runs, timed or not, include those on the perfect crystal, but not any shared ones behind its element's energy."]}}